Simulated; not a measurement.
{"formula": "Rb3AcPu2S6", "space_group": "C2/m", "property": "refractive index and optical absorption", "method": {"name": "r²SCAN+rVV10 by independent particles, moved to HSE06's gap, without excitons, local fields, phonons or spin–orbit coupling", "program": "dft", "known_error": "We have no test on magnets, and in our tests on 54 other crystals with direct gaps over 1.2 eV, it missed the refractive index measured below the gap by 3% on average."}, "notes": ["Spin–orbit coupling, which is left out, splits a partly filled f shell, and may change the gap and this spectrum markedly.", "The onsets share the error of HSE06's gap. We have no test on such magnets, and in our tests on four magnetic dioxides of actinides HSE06 missed the measured gap by 0.3 eV on average.", "The remaining notes are on the crystal's structure and ground state.", "A partly filled 5f shell has several states in r²SCAN, and a calculation can end in one that is up to 0.1 eV per atom above the lowest, with another gap and another ranking of the magnetic orders.", "r²SCAN puts the filled 5f levels of plutonium too high and the empty ones too low, so the real gap may be much wider than r²SCAN's.", "r²SCAN+rVV10 can choose the wrong magnetic order, or give one to a crystal that really has none."], "caution": "Some of these results are doubtful; see the notes after them.", "structure": {"cell": {"a": 7.398, "b": 12.727, "c": 7.981, "beta": 108.01}, "sites": [["Rb", "2a", 0, 0, 0], ["Rb", "4g", 0, 0.3355, 0], ["Ac", "2d", 0, 0.5, 0.5], ["Pu", "4h", 0, 0.1668, 0.5], ["S", "4i", 0.2187, 0, 0.6985], ["S", "8j", 0.2403, 0.3257, 0.6994]], "relaxed_in": "r²SCAN+rVV10", "starting_structure": "a calculated one from the Alexandria database"}, "values": {"refractive_index_at_long_wavelengths": 2.08, "electronic_permittivity": 4.33, "refractive_index_at_589_nm": 2.17, "refractive_index_at_589_nm_by_polarisation": {"nearly perpendicular to the ab plane": 2.03, "at 6° from a": 2.22, "along b": 2.25}, "birefringence_at_long_wavelengths": 0.156, "birefringence_at_589_nm": 0.214, "abbe_number": null, "onset_of_direct_absorption_at_1_per_μm_eV": 2.72, "onset_above_band_gap_eV": 0.47, "onset_of_direct_absorption_at_10_per_μm_eV": 3.88, "direct_absorption_at_589_nm_per_μm": 0, "efficiency_of_an_ideal_solar_cell_0.5_μm_thick_by_direct_absorption_percent": 7.0}, "ground_state": {"method": "r²SCAN+rVV10", "program": "dft", "energy_above_hull_meV_per_atom": 8, "magnetic_order": "ferromagnetic", "kind_of_order_is_decided_in_this_method": false}, "notes_on_the_results": {"notes": ["Every transition is moved up by 1.81 eV, which makes the least direct gap 2.56 eV, as in HSE06. The band gap in HSE06 is 2.26 eV, and without phonons nothing is absorbed between the two.", "The transition across r²SCAN+rVV10's least direct gap, at Γ, is forbidden or nearly so: its Kane energy 2|p|²/m is under 0.01 eV. No transition at that point up to 3.0 eV higher has a mean Kane energy of 1 eV.", "Some polarisation reaches 1 per μm at 2.70 eV, and at 3.01 eV all of them do, a spread of 0.30 eV. The first polarisation lies nearly perpendicular to the bc plane and the last nearly perpendicular to the ab plane, 70° apart.", "Up to 10 eV, the mean ε₂, smoothed by 0.1 eV, has peaks of 0.59 at 2.9 eV, 2.0 at 4.6 eV, 4.6 at 7.0 eV and 5.9 at 9.3 eV.", "The mean index rises by 0.0993 from 656 to 486 nm, for an Abbe number of 11.8, which doesn't count, since the crystal absorbs at or near those wavelengths.", "Sunlight (AM1.5G) offers 9.7 mA/cm² above the band gap of 2.26 eV, of which a film 500 nm thick on a mirror, with no reflection at its front, absorbs 3.9 by direct transitions. With only the radiative loss of a perfect absorber with that gap, a film's efficiency would be 7.0%. With so indirect a gap a real film also absorbs with a phonon's help, as silicon does, and could be far more efficient. That is as uncertain as the absorption near the edge.", "The shift exceeds the gap that it corrects, so the strength of the absorption near the edge is uncertain. Where that absorption is strong, the index is uncertain too, even at long wavelengths. In a magnet one shift for all transitions is crude, and those within an ion's own shell, which colour many such crystals, are missing. With Pu, spin–orbit coupling could lower the edge by anything from almost nothing to about 1.2 eV, and no value from this spectrum is corrected for that. If p, d or f levels of Pu form a band edge, spin–orbit coupling mixes them, which can brighten a weak or forbidden transition, though not one that parity forbids, and can shrink the spread between polarisations. r²SCAN+rVV10 misplaces the f levels of Pu, so the transitions from or to them are unreliable.", "The remaining notes are on the crystal's structure and ground state.", "The ground state's moments on plutonium are the spins alone, without the orbital moments that spin–orbit coupling brings. The real moments on plutonium, and their order, may be quite different, or they may vanish.", "The magnetic order is undecided, since the lowest states are too close to rank with confidence.", "The gap depends on the order: in r²SCAN+rVV10 and on the same k-points, another state, with opposed spins and no net moment, has a gap that is 0.19 eV wider."]}, "run_times": {"this_property": ["HSE06 single point with band energies, 2 runs (12 atoms, 3×3×3 k-mesh, bands at 5 k-points, spin-polarised): 5.3 to 5.9 min each on 32 vCPUs (Intel Xeon).", "PBEsol+U single point, 2 runs (12 atoms, 8 k-points, spin-polarised): 23 to 41 s each on 4 vCPUs (Intel Xeon).", "PBEsol+U search for the lowest filling of the orbitals (12 atoms, 8 k-points, spin-polarised, light settings): 2.1 min on 4 vCPUs (Intel Xeon).", "r²SCAN+rVV10 single point with independent-particle optics, 2 runs (12 atoms, 144 k-points, spin-polarised): 3.1 min (1 k-point for the optics, 56 empty bands) and 19 min (99 empty bands, k·p interpolation between the k-points) on 16 vCPUs (Intel Xeon).", "Together these used 12 vCPU-hours."]}}